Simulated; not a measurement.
{"step": "CH2NCH* → CH2NC* + H*", "face": "β-Mo₂N(001)", "about": "Part of a network of reactions for the thermal atomic layer deposition of Mo2N on itself. The slab was cut from the crystal at rev-vdW-DF2's lattice (a = 4.244, c = 7.987 Å), and is 10.3 Å thick, with its lowest 67% of atoms held and Mo and N outermost. In rev-vdW-DF2 it had the lowest surface energy of 12 endings with the film's own formula, of 8 low-index faces that aren't polar, each in its smallest cell. In rev-vdW-DF2's tests of this slab with Cl, CO and an adatom, a finer k-mesh than the energies' moved an energy of adsorption by up to 0.03 eV (1.3%), a wider cell (where the site was the same) by 0.01 eV (0.4%), and more held layers by 0.01 eV (0.6%), where the percentages are of those energies' mean size. In rev-vdW-DF2 3.5% of the bulk crystal's phonon modes are imaginary, down to 125i cm⁻¹, so it may distort, though this slab didn't. By that functional's static energies this ending would take up more N wherever the film is stable, so a lone fragment here binds to a face that would probably be partly covered. Vibrations are taken on a rigid slab, so by the reduced mass the stretch of a bond to one of its N, other than H's, can be a quarter or more too low. The film is taken to be this form of the crystal, though it may grow in another, or be amorphous.", "method": "Plane-wave PAW DFT in our DFT code. rev-vdW-DF2 made the structures and vibrations, from starts that learned potentials proposed, and r²SCAN+rVV10, optB88-vdW and RPBE are single points on those structures. optB88-vdW is close kin to rev-vdW-DF2, so their agreement shows little, and RPBE has no dispersion, so it binds large fragments too weakly. A star marks what is adsorbed. Each fragment is alone in its cell on a clean face, where a film that grows is crowded and rough. Energies are electronic, with no zero-point energy unless they say so. The slab is Mo72N36, with its lowest 72 atoms held, in a cell of 1.08 nm² by 25 Å, with a dipole correction. Its k-mesh is 2×2 shifted for structures and 3×3 shifted for energies, which are extrapolated from a Gaussian smearing of 0.2 eV. Each energy had a search for lower electronic states. rev-vdW-DF2's also tested for a magnet, and the other methods have spin only where it found one. Wavenumbers are with the slab held still, so by the reduced mass the stretch of a bond to one of its atoms is too low, by up to about half where that atom is much the lighter. Reactants and products are each at their lowest found, and apart, from runs that aren't among those timed here. Atoms count as bonded within 1.22 times the sum of their covalent radii plus 0.1 Å, and hollows of different stacking aren't told apart.", "search": "The learned potential PET-MAD began 18 scans and 40 guesses with the bonds half made, and refined the lowest, which it also tried at 24 other places. Another learned potential climbed from 32 copies of the lowest tops. DFT tried 3 of the lowest paths, and a lower one may exist. Moves between sites and conformers are taken to be faster than the step. One calculator jumped between all these structures, which is the likely cause of any warning on its trajectory's energy.", "known_errors": ["Against 15 barriers of small molecules on Ru, Rh, Ir and NiAl, derived from measurements (three are those of functionals that match molecular beams, one of them RPBE), the mean absolute error was 0.41 eV (46% of the mean size) in rev-vdW-DF2, 0.50 (55%) in r²SCAN+rVV10, 0.35 (39%) in optB88-vdW and 0.16 (18%) in RPBE. On average rev-vdW-DF2 put the 7 from the gas 0.56 eV (77%) too low, the 5 splittings on the surface 0.29 eV (31%) too low and the 3 recombinations 0.28 eV (22%) too high. In rev-vdW-DF2, 29 differences between them of over 0.2 eV (0.87 on average) were 58% off, and 86% had the right sign. So rev-vdW-DF2 missed our pass mark (0.2 eV and 25%, with differences under 50% off and 85% right in sign). RPBE met it. Trends between faces are barely tested. No measured case had a halogen, a precursor or a large ligand, or was on Mo or a silicide.", "A random 162 steps were searched again on PET-MAD alone, about three times as hard and from another seed. In rev-vdW-DF2 its top was over 0.1 eV lower (about 14% of a typical barrier) in 24, and that much higher in 11. Only 10 of the lower ones were converged saddles that lead to the products, and those were at most 0.5 eV lower.", "As a test of the program alone, VASP made r²SCAN+rVV10 single points on the same structures for 1099 steps of smaller fragments without spin. Its barriers differed from our DFT code's by a mean 0.004 eV (0.6% of their mean size), and by at most 0.03."], "outcome": "The top is a saddle that was converged on DFT's forces, with a negative curvature along its mode. DFT relaxations from its two sides gave the structures before and after it. Those could stop at 0.05 eV/Å, so either may be a shelf and no true minimum.", "top_above_the_reactants_eV": {"rev-vdW-DF2": 0.57, "r²SCAN+rVV10": 0.56, "optB88-vdW": 0.63, "RPBE": 0.59, "range": "0.07 eV, 12% of their mean size (0.07 eV without RPBE)"}, "reaction_energy_eV": {"rev-vdW-DF2": 0.14, "r²SCAN+rVV10": 0.18, "optB88-vdW": 0.22, "RPBE": 0.22, "range": "0.08 eV, 42% of their mean size (0.08 eV without RPBE)", "signs": "agree"}, "rates": {"about": "By transition-state theory, at kT/h over the highest in free energy of the top and the two sides, with no tunnelling, diffusion or count of equivalent paths. Where two fragments meet, a constant is per site, and is to be multiplied by both coverages. The adsorbate's atoms vibrate harmonically on a rigid slab, with imaginary modes and those under 50 cm⁻¹ raised to that, which understates the entropy of what is loosely bound.", "°C": [200, 300, 400], "forward": {"rev-vdW-DF2_zero_point_change_to_the_top_eV": -0.12, "rev-vdW-DF2_prefactor_over_the_top_at_300_°C_per_s": "9.2e+12", "log10_rate_constant_per_s": {"rev-vdW-DF2": [8.1, 9.0, 9.6], "r²SCAN+rVV10": [8.2, 9.1, 9.7], "optB88-vdW": [7.5, 8.5, 9.2], "RPBE": [7.9, 8.9, 9.5], "range": [0.7, 0.6, 0.5], "range_without_RPBE": [0.7, 0.6, 0.5]}}, "backward": {"rev-vdW-DF2_zero_point_change_to_the_top_eV": 0.03, "rev-vdW-DF2_prefactor_over_the_top_at_300_°C_per_s": "5.3e+12", "log10_rate_constant_per_s": {"rev-vdW-DF2": [7.8, 8.6, 9.3], "r²SCAN+rVV10": [8.3, 9.1, 9.6], "optB88-vdW": [8.0, 8.8, 9.4], "RPBE": [8.5, 9.2, 9.8], "range": [0.7, 0.6, 0.5], "range_without_RPBE": [0.5, 0.5, 0.3]}}}, "in_rev-vdW-DF2": {"apart": {"CH2NCH*": "C to 2 Mo; N to 2 Mo; C to 1 Mo", "CH2NC*": "C to 4 Mo; N to 2 Mo; C to 1 Mo", "H*": "H to 4 Mo"}, "along_the_path": {"before": {"eV_against_the_top_on_the_structures_mesh": -0.49, "parting_C1–H2_Å": 1.11, "bonded": "C to 2 Mo; N to 2 Mo; C to 1 Mo"}, "top": {"eV_against_the_top_on_the_structures_mesh": 0.0, "parting_C1–H2_Å": 1.59, "bonded": "C to 4 Mo; H to 1 Mo; N to 2 Mo; C to 1 Mo"}, "after": {"eV_against_the_top_on_the_structures_mesh": -0.29, "parting_C1–H2_Å": 2.46, "bonded": "C to 4 Mo; H to 1 Mo; N to 2 Mo; C to 1 Mo"}}, "at_the_top": {"bonds_to_the_slab_Å": {"C1–Mo(s)": [2.11, 2.11, 2.45, 2.56], "H2–Mo(s)": [1.8], "N3–Mo(s)": [2.23, 2.24], "C4–Mo(s)": [2.21]}, "own_bonds_Å": {"C1–N3": 1.36, "N3–C4": 1.42, "C4–H5": 1.09, "C4–H6": 1.1}, "bader_charge_e": -1.25, "bader_charges_e": {"C1": -0.13, "H2": -0.17, "N3": -1.17, "C4": 0.12, "H5": 0.04, "H6": 0.05}, "work_function_eV": {"clean": 4.15, "with_it": 4.1}, "d_band_centre_of_the_bonded_atoms_when_clean_eV": -0.3, "largest_move_of_a_slab_atom_Å": 0.15, "wavenumbers_cm-1": "761i 203 257 334 380 392 502 617 677 761 858 1019 1124 1274 1406 1583 2992 3105", "structure_Å": "C1 0.00 0.00 0.80; H2 -0.90 -1.09 1.51; N3 1.21 0.10 1.41; C4 1.82 -1.03 2.02; H5 2.76 -0.79 2.54; H6 1.13 -1.68 2.56; Mo(s) 1.81 1.46 -0.26; Mo(s) -1.15 -1.42 -0.24; Mo(s) -1.08 1.47 -0.25; Mo(s) 1.79 -1.37 -0.17"}}, "doubts": ["Some of these results are doubtful; see the notes after them."], "notes_on_the_results": {"doubts": ["CH2NCH* had the program's warning on its electronic state: density in vacuum.", "CH2NC* had the program's warning on its electronic state: density in vacuum.", "The top had the program's warning on its electronic state: density in vacuum."]}, "run_times": ["a search for a fragment's poses with the learned potential PET-MAD (114 atoms): 1,222 s on 16 vCPUs (Intel Xeon).", "a search for a step's saddles with the learned potential PET-MAD (114 atoms): 527 s on 16 vCPUs (AMD EPYC).", "rev-vdW-DF2 search for a saddle and its ends in our DFT code, with the learned potential PET-MAD choosing the steps, 2 runs (114 atoms): 724 to 741 s each on 16 vCPUs (AMD EPYC, Intel Xeon).", "rev-vdW-DF2 relaxation of a slab in our DFT code (108 atoms): 56 s on 16 vCPUs (AMD EPYC).", "rev-vdW-DF2 single point on a slab in our DFT code, with a search for lower electronic states, 3 runs (108 to 114 atoms): 35 to 540 s each on 16 vCPUs (AMD EPYC, Intel Xeon).", "r²SCAN+rVV10 single point on a slab in our DFT code, with a search for lower electronic states, 2 runs (108 to 114 atoms): 181 to 332 s each on 16 vCPUs (AMD EPYC, Intel Xeon).", "optB88-vdW single point on a slab in our DFT code, with a search for lower electronic states, 2 runs (108 to 114 atoms): 96 to 247 s each on 16 vCPUs (Intel Xeon).", "RPBE single point on a slab in our DFT code, with a search for lower electronic states, 2 runs (108 to 114 atoms): 48 to 180 s each on 16 vCPUs (AMD EPYC, Intel Xeon).", "searches for saddles and their ends with a learned potential, and not DFT (114 atoms): 12 s on one shared H100.", "rev-vdW-DF2 force constants of an adsorbate by finite differences in our DFT code (114 atoms): 600 s on 16 vCPUs (AMD EPYC)."]}